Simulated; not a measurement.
{"formula": "C16H18ClNO", "space_group": "P-1", "property": "effective masses", "method": {"name": "r²SCAN+rVV10 without spin–orbit coupling or phonons, as the bare bands' conductivity masses, averaged over each edge's carriers at 300 K", "program": "The DFT code and BoltzTraP2 26.3.1"}, "notes": ["A carrier's mass is the harmonic mean over directions.", "The distance to the next band is the least at one k-point, among the states within 0.1 eV of the edge.", "A density-of-states mass gives the effective density of states at 300 K, and can lie under the conductivity mass where a band isn't parabolic.", "Values are capped at 50 mₑ. A heavier mass is only rough, and the interpolation's noise can make it far too light.", "Coordinates of k are in the reciprocal axes of the conventional cell.", "The remaining notes are on the crystal's structure and ground state.", "In a crystal of molecules, the gap in r²SCAN+rVV10 was typically 35 to 45% narrower than by G₀W₀ in our tests."], "caution": "Some of these results are doubtful; see the notes after them.", "values": {"electron_mass_mₑ": 28, "electron_masses_by_direction_mₑ": {"at 5° from the normal to the bc plane": 14, "at 2° from c": 28, "normal to the ac plane": "over 50"}, "electron_density_of_states_mass_mₑ": 10, "effective_density_of_conduction_states_at_300_K_per_cm3": 8.4e+20, "conduction_bottom_at": "zone-boundary point k = (0.5, 0, −0.5)", "distance_to_the_next_conduction_band_eV": 0.19, "hole_mass_mₑ": 16, "hole_masses_by_direction_mₑ": {"at 11° from a": 6.6, "at 13° from the normal to the ac plane": 42, "at 8° from the normal to the ab plane": "over 50"}, "hole_density_of_states_mass_mₑ": 12, "effective_density_of_valence_states_at_300_K_per_cm3": 1e+21, "valence_top_at": "zone-boundary point k = (−0.5, 0.5, 0.5)", "distance_to_the_next_valence_band_eV": 0.0}, "structure": {"cell": {"a": 7.804, "b": 9.264, "c": 9.397, "alpha": 90.12, "beta": 104.21, "gamma": 94.89}, "sites": [["C", "2i", 0.0317, 0.2274, 0.3916], ["C", "2i", 0.0573, 0.1662, 0.1424], ["C", "2i", 0.0689, 0.612, 0.2928], ["C", "2i", 0.0739, 0.6616, 0.4339], ["C", "2i", 0.0759, 0.2728, 0.5419], ["C", "2i", 0.081, 0.3753, 0.8201], ["C", "2i", 0.1374, 0.7369, 0.6688], ["C", "2i", 0.1431, 0.873, 0.8947], ["C", "2i", 0.1437, 0.1583, 0.3075], ["C", "2i", 0.1763, 0.0027, 0.3535], ["C", "2i", 0.2239, 0.2572, 0.6577], ["C", "2i", 0.228, 0.3094, 0.7972], ["C", "2i", 0.2372, 0.7652, 0.8235], ["C", "2i", 0.347, 0.9532, 0.3353], ["C", "2i", 0.3744, 0.6119, 0.5939], ["C", "2i", 0.3874, 0.2968, 0.9222], ["H", "2i", 0.0818, 0.2772, 0.1084], ["H", "2i", 0.0679, 0.9247, 0.2952], ["H", "2i", 0.0824, 0.4156, 0.9288], ["H", "2i", 0.1209, 0.0967, 0.0804], ["H", "2i", 0.1729, 0.9821, 0.8572], ["H", "2i", 0.1968, 0.8744, 1.0138], ["H", "2i", 0.1788, -0.014, 0.4701], ["H", "2i", 0.2443, 0.6635, 0.8838], ["H", "2i", 0.274, 0.2202, 0.3295], ["H", "2i", 0.3343, 0.2015, 0.6401], ["H", "2i", 0.3732, 0.8088, 0.8291], ["H", "2i", 0.3507, 0.2836, 0.0267], ["H", "2i", 0.3621, 0.8364, 0.356], ["H", "2i", 0.36, 0.4973, 0.5634], ["H", "2i", 0.4343, 0.6239, 0.7112], ["H", "2i", 0.4628, 0.6706, 0.5357], ["H", "2i", 0.4813, 0.3933, 0.9333], ["H", "2i", 0.4584, 0.2043, 0.9045], ["O", "2i", 0.4659, 0.0295, 0.3039], ["N", "2i", 0.2028, 0.6696, 0.5642], ["Cl", "2i", 0.2513, 0.5419, 0.2494]], "relaxed_in": "r²SCAN+rVV10", "starting_structure": "a measured one from the Crystallography Open Database"}, "ground_state": {"method": "r²SCAN+rVV10", "program": "dft", "energy_above_hull_meV_per_atom": 181, "magnetic_order": "none"}, "notes_on_the_results": {"notes": ["The conduction band comes within 0.02 eV of its bottom at the zone-boundary point k = (−0.5, 0.5, 0.5) too.", "Electrons, whose edge lies at the zone-boundary point k = (0.5, 0, −0.5): 14.4 mₑ at 5° from the normal to the bc plane, 28.0 at 2° from c and 470 normal to the ac plane, with a harmonic mean of 28.0. Their band comes within 0.02 eV of that edge at the zone-boundary point k = (−0.5, 0.5, 0.5), where the gap counts as direct. Their density-of-states mass, with all bands and valleys, is 10.4 mₑ. At the edge's own wavevector, the next band lies 0.31 eV higher. Among the states within 0.1 eV of the edge, that vertical distance falls to about 0.19 eV.", "Holes, whose edge lies at the zone-boundary point k = (−0.5, 0.5, 0.5): 6.57 mₑ at 11° from a, 42.5 at 13° from the normal to the ac plane and 72 at 8° from the normal to the ab plane, with a harmonic mean of 15.8. Their density-of-states mass, with all bands and valleys, is 12.0 mₑ. At the edge's own wavevector, the next band lies 0.05 eV lower. Among the states within 0.1 eV of the edge, that vertical distance falls to zero.", "HSE06 puts the valence top at zone-boundary point k = (0.5, 0, −0.5), so the holes' masses may differ from these.", "The remaining notes are on the crystal's structure and ground state.", "Its volume ends 8% smaller than in the measured structure from which it began. The calculation leaves out thermal and zero-point expansion."], "on_the_method": {"known_error": "We have no test on crystals of molecules or on bands as narrow as its electrons' and holes', whose masses depend strongly on the functional, and whose real carriers often hop as small polarons."}}, "run_times": {"this_property": ["r²SCAN+rVV10 single point with band energies, 6 runs (74 atoms, 3×3×3 k-mesh): from 18 s (bands at 1 k-point) to 1.9 min (bands at 320 k-points) on 16 vCPUs (Intel Xeon), summing to 5.8 min.", "BoltzTraP2, band interpolation and Boltzmann transport (74 atoms, 5 bands, 310 irreducible k-points): 5 s on 4 vCPUs (AMD EPYC).", "Together these used 94 vCPU-minutes."]}}